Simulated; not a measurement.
{"material": "amorphous Sc₂Ti₂O₇ on Si", "family": "amorphous insulators on silicon, germanium and other cubic channels", "design": {"channel": "Si", "host": "Ti", "guest": "Sc", "share": 0.5, "nitrogen": 0}, "what": "one periodic stack of amorphous Sc₂Ti₂O₇ and Si(001), with two interfaces", "formula": "Sc22Ti22O93Si88", "method": "A stack is periodic, with two abrupt interfaces on Si(001), and has no native oxide, interlayer, hydrogen or fixed charge. The insulator has just enough extra anions to take the electrons of the faces' cut bonds. The insulator was melted and quenched between the faces by the learned potential PET-MAD, with every mass set to 25 u, under restraints that keep the channel whole, its back bonds free of anions, the anions apart and the film unpolarised. Then r²SCAN relaxed it for up to about eight steps at one k-point, with the channel's inner planes held, and lined up the two sides by the potentials at their atoms. The insulator's edges are medians over 6 cells of the glass alone, which PET-MAD quenched and r²SCAN relaxed. They are from PBE0 with 1/ε∞ of exact exchange, in one snapshot of PET-MAD's zero-point and 300 K vibrations. The channel's edges are HSE06's at r²SCAN's lattice, with the valence edge raised as spin–orbit coupling raises r²SCAN's. The code is our DFT code, but for the channel's lattice and spin–orbit shift and the glass's ε∞, which are VASP's.", "check_against_measurements": {"summary": "This method failed its check, against internal photoemission from one group on 12 channels and photoemission from seven groups on silicon. Between channels, a change in the insulator's conduction edge over the channel's valence edge was 0.68 eV off (root mean square), where 0.5 was allowed and predicting no change gives 0.70. A change of insulator was 0.69 eV off for electrons, against 0.64, and 0.87 for holes, against 0.92. Without silica, both were about twice as far off as predicting no change. Against internal photoemission, the conduction edges of insulators other than silica lay 0.5 eV too low on silicon, on average, and 0.5 eV too high on germanium. Barriers for holes were 0.7 eV too high on average, and Al₂O₃'s and HfO₂'s on silicon 0.9 to 2.3 eV too high. Nine of the alloy channels weren't compared, SiGe among them. The channel's gap, which the barrier for electrons subtracts, is unchecked, as are the density, the permittivity and the bonds.", "properties": {}}, "caveats": ["The potential feels no long-range field, and it sets where the ions near the interface end up, and so the interface's dipole. Melting eight pairs again in r²SCAN moved their mean barriers by up to 0.7 eV, and the standard errors leave that out.", "A stack has a gap if r²SCAN gives it over 0.3 eV at its one k-point. The others are averaged in, and the mean is unsound if they are the majority.", "By our own rule, a cell is partly crystallised if its cations' strongest Bragg peak is over half a perfect crystal's. Glassy ones have 0.15 to 0.4 of it, and some lie between.", "The hybrid's gaps of these glasses can miss those of real films by about 2 eV either way. Silica's is 9.9 eV against a measured 8.9 (Afanas'ev and Stesmans, 2000)."], "against_photoemission": "This very pair wasn't compared. In the check's LaScO₃ on Si, the insulator's conduction edge over the channel's valence edge is 0.18 eV below one group's measured value, and the barrier for holes is within 0.1 eV of what follows from that group's gap of the insulator. In the check's Sc₂O₃ on Si, the insulator's conduction edge over the channel's valence edge is 0.33 eV below one group's measured value, and the barrier for holes is 0.51 eV above what follows from that group's gap of the insulator. In the check's TiO₂ on Si, the barrier for holes is 1.13 eV above one group's measured value. This design may miss by another amount.", "this_stack": {"electron_barrier_ev": 0.189, "hole_barrier_ev": 3.781, "r2scan_gap_at_one_k_point_ev": 0.186}, "mean_of_all_stacks": {"electron_barrier_ev": 0.273, "hole_barrier_ev": 3.698, "percent_with_a_gap": 50.0}, "partly_crystallised": false, "strongest_bragg_peak_of_the_cations": 0.333, "mean_atom_of_the_channel_faces": {"bonds_to_insulator_anions": 2.0, "bonds_to_insulator_cations": 0.0, "bonds_along_the_face": 0.0, "share_with_under_four_bonds": 0.0}, "largest_force_left_ev_angstrom": 0.084, "quench_ps": 13.8, "structure_from_learned_potential": {"lattice_angstrom": [[10.88, 0.0, 0.0], [0.0, 10.88, 0.0], [0.0, 0.0, 31.404]], "sites_fractional": [["Si", 0.9738, 0.9793, 0.44], ["Si", 0.264, 0.2661, 0.4291], ["Si", 0.9681, 0.4823, 0.4304], ["Si", 0.2648, 0.7646, 0.4331], ["Si", 0.4736, 0.976, 0.4349], ["Si", 0.7675, 0.2656, 0.4366], ["Si", 0.4676, 0.4693, 0.4294], ["Si", 0.7654, 0.7728, 0.436], ["Si", 0.1189, 0.3766, 0.3891], ["Si", 0.3764, 0.1232, 0.3896], ["Si", 0.1164, 0.874, 0.3935], ["Si", 0.3701, 0.6227, 0.3887], ["Si", 0.6222, 0.3665, 0.391], ["Si", 0.8734, 0.1215, 0.393], ["Si", 0.6228, 0.8759, 0.3917], ["Si", 0.8659, 0.6293, 0.3899], ["Si", 0.9972, 0.2454, 0.3473], ["Si", 0.2451, 0.9975, 0.3482], ["Si", 0.9983, 0.7493, 0.3475], ["Si", 0.2453, 0.4995, 0.3458], ["Si", 0.5002, 0.2461, 0.3461], ["Si", 0.7479, 0.0007, 0.3479], ["Si", 0.5009, 0.7484, 0.3472], ["Si", 0.7441, 0.4985, 0.3474], ["Si", 0.125, 0.125, 0.3031], ["Si", 0.375, 0.375, 0.3031], ["Si", 0.125, 0.625, 0.3031], ["Si", 0.375, 0.875, 0.3031], ["Si", 0.625, 0.125, 0.3031], ["Si", 0.875, 0.375, 0.3031], ["Si", 0.625, 0.625, 0.3031], ["Si", 0.875, 0.875, 0.3031], ["Si", 0.0, 0.0, 0.2598], ["Si", 0.25, 0.25, 0.2598], ["Si", 0.0, 0.5, 0.2598], ["Si", 0.25, 0.75, 0.2598], ["Si", 0.5, 0.0, 0.2598], ["Si", 0.75, 0.25, 0.2598], ["Si", 0.5, 0.5, 0.2598], ["Si", 0.75, 0.75, 0.2598], ["Si", 0.125, 0.375, 0.2165], ["Si", 0.375, 0.125, 0.2165], ["Si", 0.125, 0.875, 0.2165], ["Si", 0.375, 0.625, 0.2165], ["Si", 0.625, 0.375, 0.2165], ["Si", 0.875, 0.125, 0.2165], ["Si", 0.625, 0.875, 0.2165], ["Si", 0.875, 0.625, 0.2165], ["Si", 0.0, 0.25, 0.1732], ["Si", 0.25, 0.0, 0.1732], ["Si", 0.0, 0.75, 0.1732], ["Si", 0.25, 0.5, 0.1732], ["Si", 0.5, 0.25, 0.1732], ["Si", 0.75, 0.0, 0.1732], ["Si", 0.5, 0.75, 0.1732], ["Si", 0.75, 0.5, 0.1732], ["Si", 0.125, 0.125, 0.1299], ["Si", 0.375, 0.375, 0.1299], ["Si", 0.125, 0.625, 0.1299], ["Si", 0.375, 0.875, 0.1299], ["Si", 0.625, 0.125, 0.1299], ["Si", 0.875, 0.375, 0.1299], ["Si", 0.625, 0.625, 0.1299], ["Si", 0.875, 0.875, 0.1299], ["Si", 0.0033, 0.9992, 0.0843], ["Si", 0.2491, 0.2484, 0.086], ["Si", 0.0019, 0.4962, 0.0847], ["Si", 0.2482, 0.7511, 0.0851], ["Si", 0.4983, 0.0024, 0.0868], ["Si", 0.7535, 0.2494, 0.0846], ["Si", 0.4982, 0.5012, 0.0887], ["Si", 0.7552, 0.7467, 0.088], ["Si", 0.1268, 0.3705, 0.0404], ["Si", 0.3753, 0.1251, 0.0419], ["Si", 0.1293, 0.8734, 0.038], ["Si", 0.3721, 0.6193, 0.0446], ["Si", 0.6218, 0.3804, 0.0455], ["Si", 0.8822, 0.1271, 0.0394], ["Si", 0.6303, 0.8771, 0.048], ["Si", 0.8759, 0.6217, 0.0423], ["Si", 0.0315, 0.2264, 0.9927], ["Si", 0.2424, 0.0168, 0.9944], ["Si", 0.9766, 0.7654, 0.9975], ["Si", 0.2698, 0.4793, 0.9979], ["Si", 0.4797, 0.2779, 0.0026], ["Si", 0.7694, 0.9764, 0.0022], ["Si", 0.5203, 0.7339, 0.0088], ["Si", 0.7198, 0.5253, 0.0014], ["O", 0.0332, 0.1008, 0.5715], ["O", 0.0206, 0.0369, 0.4845], ["O", 0.7682, 0.4761, 0.9565], ["O", 0.7214, 0.0116, 0.956], ["Ti", 0.705, 0.8408, 0.6993], ["Sc", 0.9721, 0.3315, 0.8868], ["Sc", 0.1513, 0.0896, 0.9023], ["Sc", 0.4425, 0.6896, 0.6125], ["O", 0.3345, 0.8132, 0.6526], ["O", 0.2303, 0.3269, 0.7906], ["O", 0.4561, 0.7609, 0.511], ["Ti", 0.481, 0.7678, 0.7741], ["Ti", 0.1033, 0.1641, 0.5154], ["O", 0.3198, 0.2791, 0.6972], ["O", 0.352, 0.7517, 0.8143], ["O", 0.3607, 0.8784, 0.4399], ["Ti", 0.4362, 0.2136, 0.6654], ["Sc", 0.5854, 0.3457, 0.8306], ["O", 0.1919, 0.525, 0.5406], ["O", 0.2093, 0.538, 0.9559], ["O", 0.9325, 0.3144, 0.8188], ["O", 0.541, 0.214, 0.8729], ["O", 0.9598, 0.1735, 0.7497], ["O", 0.5789, 0.5576, 0.6257], ["O", 0.8695, 0.868, 0.9939], ["Ti", 0.4586, 0.0835, 0.8475], ["O", 0.9982, 0.2675, 0.9451], ["O", 0.868, 0.7565, 0.7133], ["O", 0.5527, 0.336, 0.6776], ["O", 0.2099, 0.5612, 0.8522], ["Sc", 0.6457, 0.8525, 0.8613], ["O", 0.3636, 0.3704, 0.4452], ["O", 0.4513, 0.8123, 0.9716], ["O", 0.5569, 0.8396, 0.581], ["O", 0.4774, 0.1957, 0.7956], ["O", 0.3342, 0.9882, 0.5562], ["O", 0.6658, 0.5405, 0.5468], ["O", 0.1998, 0.1933, 0.4672], ["O", 0.8029, 0.2135, 0.889], ["Ti", 0.2934, 0.6532, 0.5312], ["O", 0.9335, 0.5056, 0.5664], ["O", 0.3014, 0.8712, 0.7285], ["Sc", 0.6075, 0.0654, 0.7611], ["O", 0.9125, 0.6575, 0.7996], ["O", 0.7842, 0.75, 0.8926], ["O", 0.5447, 0.9623, 0.8133], ["O", 0.1537, 0.6263, 0.7607], ["Ti", 0.2591, 0.4009, 0.8417], ["O", 0.0211, 0.1128, 0.8496], ["O", 0.5532, 0.0628, 0.5641], ["O", 0.5525, 0.8796, 0.7348], ["O", 0.571, 0.8713, 0.659], ["O", 0.415, 0.2756, 0.6093], ["Ti", 0.6417, 0.9767, 0.611], ["O", 0.997, 0.7296, 0.9468], ["O", 0.7007, 0.4924, 0.8564], ["O", 0.0194, 0.9731, 0.9178], ["Sc", 0.273, 0.6846, 0.7031], ["O", 0.2307, 0.7069, 0.4791], ["O", 0.0161, 0.9698, 0.6999], ["O", 0.2852, 0.9809, 0.9452], ["O", 0.4245, 0.445, 0.8468], ["O", 0.074, 0.8455, 0.7764], ["Ti", 0.9909, 0.6652, 0.7503], ["O", 0.4314, 0.5746, 0.5576], ["O", 0.2999, 0.0654, 0.8614], ["O", 0.2433, 0.2083, 0.5479], ["Ti", 0.8795, 0.0854, 0.7087], ["Sc", 0.6749, 0.1936, 0.5412], ["Sc", 0.1653, 0.7258, 0.8163], ["O", 0.3496, 0.0429, 0.6467], ["Sc", 0.8177, 0.3049, 0.7657], ["O", 0.8098, 0.9625, 0.8605], ["O", 0.8695, 0.8732, 0.4507], ["O", 0.2763, 0.754, 0.5767], ["Sc", 0.7415, 0.5788, 0.8021], ["O", 0.6766, 0.4221, 0.7773], ["O", 0.0909, 0.7299, 0.6886], ["Ti", 0.4237, 0.9351, 0.6854], ["Ti", 0.4737, 0.9173, 0.5343], ["O", 0.8766, 0.6601, 0.6385], ["O", 0.5175, 0.0027, 0.4838], ["O", 0.7627, 0.9722, 0.7334], ["O", 0.5271, 0.9832, 0.8954], ["O", 0.6661, 0.6528, 0.7039], ["O", 0.5035, 0.2785, 0.5343], ["O", 0.2881, 0.7441, 0.9018], ["O", 0.7845, 0.4401, 0.6601], ["Ti", 0.9356, 0.8493, 0.8956], ["Sc", 0.644, 0.1359, 0.921], ["O", 0.6118, 0.7152, 0.8071], ["O", 0.0177, 0.3023, 0.5169], ["Ti", 0.9314, 0.0378, 0.607], ["Sc", 0.2399, 0.9149, 0.6074], ["Sc", 0.1182, 0.6256, 0.9109], ["O", 0.8883, 0.1482, 0.6519], ["O", 0.7005, 0.7176, 0.4787], ["Sc", 0.5235, 0.5228, 0.686], ["O", 0.1937, 0.0866, 0.7637], ["Sc", 0.7806, 0.5105, 0.5962], ["Sc", 0.4, 0.6382, 0.8628], ["O", 0.0508, 0.7666, 0.8662], ["O", 0.5214, 0.5299, 0.4727], ["Ti", 0.5825, 0.6371, 0.5097], ["O", 0.9709, 0.51, 0.8951], ["O", 0.8658, 0.3779, 0.4422], ["O", 0.6981, 0.3261, 0.5894], ["O", 0.7306, 0.1702, 0.8028], ["Ti", 0.3953, 0.175, 0.5622], ["O", 0.6047, 0.11, 0.6436], ["O", 0.7452, 0.2032, 0.7165], ["O", 0.5181, 0.748, 0.8906], ["O", 0.1428, 0.1258, 0.9798], ["Ti", 0.0403, 0.467, 0.5266], ["Sc", 0.0791, 0.2105, 0.7993], ["Ti", 0.8463, 0.121, 0.8448], ["O", 0.3757, 0.3768, 0.9853], ["Sc", 0.3359, 0.2032, 0.7533], ["Ti", 0.8145, 0.5825, 0.6876], ["O", 0.0421, 0.8962, 0.6183], ["Sc", 0.7978, 0.5687, 0.9041], ["O", 0.1633, 0.3006, 0.8741], ["O", 0.7992, 0.9061, 0.6514], ["O", 0.4608, 0.0932, 0.717], ["Ti", 0.963, 0.7998, 0.6606], ["Ti", 0.4031, 0.8575, 0.9201], ["O", 0.7273, 0.2159, 0.4827], ["O", 0.9059, 0.5194, 0.7323], ["Sc", 0.7179, 0.2621, 0.6539], ["O", 0.0122, 0.5405, 0.4752], ["O", 0.5539, 0.2195, 0.964], ["O", 0.3659, 0.5807, 0.662], ["O", 0.437, 0.6463, 0.7389], ["O", 0.78, 0.041, 0.579], ["Sc", 0.5256, 0.4216, 0.578], ["O", 0.6197, 0.6353, 0.9893], ["Ti", 0.1431, 0.9432, 0.7384]]}, "structure_after_r2scan": {"lattice_angstrom": [[10.88, 0.0, 0.0], [0.0, 10.88, 0.0], [0.0, 0.0, 31.404]], "sites_fractional": [["Si", 0.9769, 0.9842, 0.4387], ["Si", 0.2655, 0.2697, 0.4272], ["Si", 0.9707, 0.4849, 0.4281], ["Si", 0.2695, 0.7658, 0.4324], ["Si", 0.4769, 0.9778, 0.4343], ["Si", 0.7699, 0.2707, 0.4351], ["Si", 0.466, 0.473, 0.427], ["Si", 0.7718, 0.7774, 0.4328], ["Si", 0.1196, 0.3779, 0.388], ["Si", 0.3782, 0.1245, 0.3896], ["Si", 0.1195, 0.876, 0.3941], ["Si", 0.37, 0.6253, 0.3872], ["Si", 0.623, 0.3699, 0.3909], ["Si", 0.8748, 0.1249, 0.3928], ["Si", 0.6249, 0.879, 0.3911], ["Si", 0.869, 0.6314, 0.3883], ["Si", 0.998, 0.2465, 0.3465], ["Si", 0.2472, 0.9981, 0.348], ["Si", 0.0016, 0.7521, 0.3469], ["Si", 0.2459, 0.5002, 0.3449], ["Si", 0.5016, 0.2477, 0.3459], ["Si", 0.7501, 0.003, 0.3473], ["Si", 0.5025, 0.7505, 0.3466], ["Si", 0.7454, 0.4997, 0.3468], ["Si", 0.125, 0.125, 0.3031], ["Si", 0.375, 0.375, 0.3031], ["Si", 0.125, 0.625, 0.3031], ["Si", 0.375, 0.875, 0.3031], ["Si", 0.625, 0.125, 0.3031], ["Si", 0.875, 0.375, 0.3031], ["Si", 0.625, 0.625, 0.3031], ["Si", 0.875, 0.875, 0.3031], ["Si", 0.0, 0.0, 0.2598], ["Si", 0.25, 0.25, 0.2598], ["Si", 0.0, 0.5, 0.2598], ["Si", 0.25, 0.75, 0.2598], ["Si", 0.5, 0.0, 0.2598], ["Si", 0.75, 0.25, 0.2598], ["Si", 0.5, 0.5, 0.2598], ["Si", 0.75, 0.75, 0.2598], ["Si", 0.125, 0.375, 0.2165], ["Si", 0.375, 0.125, 0.2165], ["Si", 0.125, 0.875, 0.2165], ["Si", 0.375, 0.625, 0.2165], ["Si", 0.625, 0.375, 0.2165], ["Si", 0.875, 0.125, 0.2165], ["Si", 0.625, 0.875, 0.2165], ["Si", 0.875, 0.625, 0.2165], ["Si", 0.0, 0.25, 0.1732], ["Si", 0.25, 0.0, 0.1732], ["Si", 0.0, 0.75, 0.1732], ["Si", 0.25, 0.5, 0.1732], ["Si", 0.5, 0.25, 0.1732], ["Si", 0.75, 0.0, 0.1732], ["Si", 0.5, 0.75, 0.1732], ["Si", 0.75, 0.5, 0.1732], ["Si", 0.125, 0.125, 0.1299], ["Si", 0.375, 0.375, 0.1299], ["Si", 0.125, 0.625, 0.1299], ["Si", 0.375, 0.875, 0.1299], ["Si", 0.625, 0.125, 0.1299], ["Si", 0.875, 0.375, 0.1299], ["Si", 0.625, 0.625, 0.1299], ["Si", 0.875, 0.875, 0.1299], ["Si", 0.0033, 0.9985, 0.0839], ["Si", 0.249, 0.248, 0.0858], ["Si", 0.0031, 0.4957, 0.0854], ["Si", 0.25, 0.7494, 0.0851], ["Si", 0.5, 0.0008, 0.0871], ["Si", 0.7543, 0.248, 0.0851], ["Si", 0.4985, 0.5006, 0.0895], ["Si", 0.755, 0.7482, 0.089], ["Si", 0.1258, 0.3713, 0.0397], ["Si", 0.3783, 0.1244, 0.0424], ["Si", 0.1294, 0.8699, 0.0376], ["Si", 0.3757, 0.6188, 0.0446], ["Si", 0.62, 0.3771, 0.0471], ["Si", 0.8813, 0.1268, 0.0385], ["Si", 0.6317, 0.8756, 0.048], ["Si", 0.8759, 0.6231, 0.0446], ["Si", 0.033, 0.2239, 0.993], ["Si", 0.2449, 0.0149, 0.9971], ["Si", 0.9719, 0.7649, 0.9982], ["Si", 0.2717, 0.48, 0.9993], ["Si", 0.4785, 0.2795, 0.0031], ["Si", 0.7685, 0.9755, 0.0022], ["Si", 0.5284, 0.7279, 0.0092], ["Si", 0.7233, 0.5205, 0.006], ["O", 0.0359, 0.1188, 0.5709], ["O", 0.0225, 0.0434, 0.4837], ["O", 0.7886, 0.4645, 0.9642], ["O", 0.7155, 0.01, 0.9562], ["Ti", 0.7168, 0.8575, 0.6995], ["Sc", 0.9736, 0.3378, 0.8874], ["Sc", 0.1499, 0.1016, 0.9078], ["Sc", 0.4436, 0.6966, 0.6105], ["O", 0.3504, 0.8242, 0.6525], ["O", 0.2444, 0.3323, 0.7935], ["O", 0.4663, 0.767, 0.5153], ["Ti", 0.4984, 0.7702, 0.7768], ["Ti", 0.1052, 0.1721, 0.5132], ["O", 0.3305, 0.2889, 0.6977], ["O", 0.364, 0.7514, 0.815], ["O", 0.3671, 0.8774, 0.4406], ["Ti", 0.4478, 0.2271, 0.6658], ["Sc", 0.6132, 0.3715, 0.8462], ["O", 0.1806, 0.5369, 0.5431], ["O", 0.213, 0.5415, 0.9569], ["O", 0.9466, 0.3295, 0.8213], ["O", 0.5434, 0.2158, 0.8727], ["O", 0.9702, 0.1897, 0.7532], ["O", 0.5839, 0.57, 0.6223], ["O", 0.8687, 0.8691, 0.9899], ["Ti", 0.4564, 0.0872, 0.8491], ["O", 0.0101, 0.252, 0.9424], ["O", 0.8816, 0.774, 0.7152], ["O", 0.5619, 0.3533, 0.6772], ["O", 0.2194, 0.5642, 0.8531], ["Sc", 0.6476, 0.8564, 0.8632], ["O", 0.3633, 0.3745, 0.444], ["O", 0.4567, 0.8108, 0.9731], ["O", 0.5621, 0.8557, 0.5845], ["O", 0.4748, 0.1762, 0.7959], ["O", 0.3413, 0.9977, 0.5573], ["O", 0.6577, 0.5461, 0.544], ["O", 0.2022, 0.1994, 0.4663], ["O", 0.7966, 0.2253, 0.8882], ["Ti", 0.2886, 0.6566, 0.5326], ["O", 0.9225, 0.5218, 0.5614], ["O", 0.3129, 0.886, 0.7285], ["Sc", 0.6077, 0.0641, 0.7655], ["O", 0.9362, 0.6561, 0.7993], ["O", 0.7965, 0.7363, 0.8804], ["O", 0.5509, 0.9582, 0.8166], ["O", 0.1721, 0.6383, 0.7594], ["Ti", 0.2724, 0.404, 0.8448], ["O", 0.0202, 0.1233, 0.8531], ["O", 0.5599, 0.0742, 0.5637], ["O", 0.568, 0.8839, 0.7381], ["O", 0.5844, 0.9016, 0.6618], ["O", 0.4182, 0.2847, 0.6093], ["Ti", 0.6489, 0.994, 0.611], ["O", 0.9829, 0.7205, 0.9461], ["O", 0.7164, 0.4989, 0.8744], ["O", 0.0275, 0.9701, 0.9179], ["Sc", 0.2877, 0.6973, 0.7045], ["O", 0.2394, 0.7087, 0.4793], ["O", 0.0211, 0.9883, 0.7023], ["O", 0.2894, 0.9821, 0.9475], ["O", 0.4385, 0.453, 0.8525], ["O", 0.0874, 0.8555, 0.7787], ["Ti", 0.0061, 0.677, 0.7489], ["O", 0.4188, 0.5734, 0.5596], ["O", 0.2979, 0.0802, 0.8642], ["O", 0.2488, 0.2155, 0.5462], ["Ti", 0.8881, 0.1106, 0.7105], ["Sc", 0.6808, 0.2053, 0.5403], ["Sc", 0.1762, 0.7273, 0.8161], ["O", 0.3577, 0.0546, 0.6472], ["Sc", 0.826, 0.3163, 0.7715], ["O", 0.811, 0.967, 0.8655], ["O", 0.8735, 0.8773, 0.4497], ["O", 0.2777, 0.764, 0.5773], ["Sc", 0.7709, 0.6017, 0.8233], ["O", 0.7052, 0.4426, 0.7943], ["O", 0.11, 0.7626, 0.692], ["Ti", 0.4314, 0.95, 0.6859], ["Ti", 0.4811, 0.9267, 0.5352], ["O", 0.906, 0.6817, 0.6392], ["O", 0.5197, 0.007, 0.4838], ["O", 0.769, 0.9974, 0.7317], ["O", 0.5238, 0.987, 0.8974], ["O", 0.6812, 0.6753, 0.6971], ["O", 0.5069, 0.2874, 0.5339], ["O", 0.2935, 0.7477, 0.9029], ["O", 0.7888, 0.4628, 0.6574], ["Ti", 0.9435, 0.8475, 0.8961], ["Sc", 0.6419, 0.1379, 0.9222], ["O", 0.6253, 0.7165, 0.8111], ["O", 0.0196, 0.3113, 0.5149], ["Ti", 0.9388, 0.0551, 0.6073], ["Sc", 0.2494, 0.924, 0.6085], ["Sc", 0.1281, 0.6291, 0.9118], ["O", 0.8979, 0.165, 0.6522], ["O", 0.7077, 0.7198, 0.4758], ["Sc", 0.5404, 0.5411, 0.684], ["O", 0.1981, 0.0949, 0.7642], ["Sc", 0.773, 0.5204, 0.5929], ["Sc", 0.4081, 0.6432, 0.8659], ["O", 0.0601, 0.77, 0.8672], ["O", 0.5137, 0.5396, 0.4706], ["Ti", 0.5868, 0.6447, 0.5051], ["O", 0.9798, 0.5151, 0.8972], ["O", 0.8673, 0.3837, 0.4422], ["O", 0.702, 0.3397, 0.5884], ["O", 0.7439, 0.1679, 0.8026], ["Ti", 0.3983, 0.1831, 0.562], ["O", 0.6152, 0.1323, 0.6423], ["O", 0.7663, 0.2381, 0.7163], ["O", 0.5252, 0.7524, 0.8936], ["O", 0.1461, 0.1233, 0.9816], ["Ti", 0.0348, 0.4767, 0.5243], ["Sc", 0.0901, 0.2187, 0.803], ["Ti", 0.8483, 0.1219, 0.8476], ["O", 0.3744, 0.3764, 0.9847], ["Sc", 0.3416, 0.2081, 0.7535], ["Ti", 0.8344, 0.6022, 0.6843], ["O", 0.0545, 0.9192, 0.6202], ["Sc", 0.8218, 0.5825, 0.9191], ["O", 0.1684, 0.3088, 0.875], ["O", 0.8115, 0.9173, 0.6515], ["O", 0.4751, 0.1041, 0.7164], ["Ti", 0.9773, 0.8243, 0.6632], ["Ti", 0.4075, 0.8627, 0.923], ["O", 0.7305, 0.2211, 0.4817], ["O", 0.9379, 0.5378, 0.7246], ["Sc", 0.729, 0.2813, 0.6536], ["O", 0.0188, 0.5475, 0.4722], ["O", 0.5535, 0.2278, 0.9632], ["O", 0.3779, 0.5942, 0.6623], ["O", 0.4549, 0.6551, 0.7391], ["O", 0.7871, 0.0551, 0.5792], ["Sc", 0.5226, 0.429, 0.5768], ["O", 0.6285, 0.6312, 0.9871], ["Ti", 0.1505, 0.95, 0.7388]]}, "definitions": "The barrier for holes is the channel's valence edge less the insulator's, and that for electrons is the insulator's conduction edge less the channel's. By our own rule, the glass's valence edge passes over one filled level for every 20 anions, which in oxides usually puts it 0.2 to 0.7 eV under the highest, and with nitrogen can put it further. Its conduction edge passes over up to as many empty levels that are spread over fewer than ten atoms.", "run_times": ["r²SCAN and HSE06 on the channel's crystal in our DFT code (8 atoms): 26 s on 16 vCPUs (Intel Xeon).", "melt, quench and vibrations of the glass with PET-MAD, 6 runs (110 atoms): 2,311 to 3,301 s each on 4 vCPUs (AMD EPYC).", "r²SCAN relaxation of the glass in our DFT code, 6 runs (110 atoms): 186 to 826 s each on 16 vCPUs (AMD EPYC, Intel Xeon).", "levels of the glass in our DFT code, once with HSE06 and twice with dielectric-dependent PBE0, 6 runs (110 atoms): 238 to 871 s each on 16 vCPUs (AMD EPYC, Intel Xeon).", "melt and quench of the insulator on the channel with PET-MAD, 10 runs (225 atoms): 1,174 to 2,610 s each on 16 vCPUs (AMD EPYC).", "r²SCAN relaxation of the stack in our DFT code, 10 runs (225 atoms): 157 to 649 s each on 16 vCPUs (AMD EPYC, Intel Xeon)."]}